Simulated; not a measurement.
{"formula": "CeCrBO5", "space_group": "C2/c", "property": "magnetic ground state among collinear orders", "method": {"name": "r²SCAN+U (U = 1 eV on Ce and 1 eV on Cr)", "program": "dft", "known_error": "On oxides and halides with a U in our tests, it told rightly whether a magnet has a net moment or is an antiferromagnet in 158 of 184, missed measured ordered moments by 0.3 μB on average, and gave an order to 10 of 11 that really have none."}, "notes": ["The moments are spins alone, and a site's is that within a sphere whose radius is about 0.4 of its atom's shortest bond.", "In our tests on oxides, the gap in r²SCAN with a U missed measured ones by 0.5 eV on average, and was about as often too wide as too narrow."], "caution": "Some of these results are doubtful; see the notes after them.", "structure": {"cell": {"a": 6.286, "b": 8.409, "c": 6.712, "beta": 111.44}, "sites": [["Ce", "4e", 0, 0.3429, 0.25], ["Cr", "4a", 0, 0, 0], ["B", "4e", 0, 0.6855, 0.25], ["O", "4e", 0, 0.0922, 0.25], ["O", "8f", 0.1067, 0.2153, 0.6307], ["O", "8f", 0.1666, 0.4245, 0.9126]], "relaxed_in": "r²SCAN+U (U = 1 eV on Ce and 1 eV on Cr)", "starting_structure": "a calculated one from the Alexandria database"}, "values": {"magnetic_order": "ferromagnetic", "kind_of_order_is_decided_in_this_method": true, "net_moment_μB_per_formula_unit": 3.0, "magnetisation_T": 0.42, "site_moments_μB": {"Ce": 0.18, "Cr": 2.25}, "list_of_orders": [{"order": "parallel spins", "energy_meV_per_magnetic_atom": 0}, {"order": "spins opposed in none of the Cr–Cr pairs at 3.36 Å and half at 5.25 Å", "energy_meV_per_magnetic_atom": 2.9}, {"order": "spins opposed in none of the Cr–Cr pairs at 3.36 Å and 3/4 at 5.25 Å", "energy_meV_per_magnetic_atom": 4.0}, {"order": "spins opposed in none of the Cr–Cr pairs at 3.36 Å and all at 5.25 Å", "energy_meV_per_magnetic_atom": 5.2}, {"order": "spins opposed in all of the Cr–Cr pairs at 3.36 Å and all at 5.25 Å", "energy_meV_per_magnetic_atom": 12.5}]}, "ground_state": {"method": "r²SCAN+U", "program": "dft", "energy_above_hull_meV_per_atom": 91}, "notes_on_the_results": {"notes": ["By their coarse meshes of k-points, the list's energies can be several meV off.", "This is the lowest state found from 11 collinear starts. The list's distances and energies, per Cr, are from rougher runs with fewer k-points, on the structure relaxed from parallel spins. With the full k-points, and relaxed only where that promised a gain, the best other state lies 2.9 meV per Cr higher. The list leaves out further states, from +8.1 up."]}}